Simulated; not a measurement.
{"formula": "C14H8O2N2Br2", "space_group": "P-1", "property": "orbital make-up of the electronic states", "method": {"name": "r²SCAN+rVV10, with Löwdin's projections of the states", "program": "our DFT code", "known_error": "In our tests on 61 crystals, our DFT code and VASP agreed within 0.05 eV on a centre and 1 point on a share nine times in ten, but another choice of orbitals often changes a share by 10 to 60% of itself, and typically moves a centre by 0.1 eV, or by 0.3 for an early metal's d and 0.7 for a metal's p."}, "notes": ["Our DFT code projects the states on free atoms' orbitals, made orthogonal by Löwdin's method, and our own script averages over energy, so counts and shares are approximate.", "A shell's centre is the mean energy of the middle 80% of its filled states, over all its element's atoms, and its marks are the means around their 10% and 90% points. Its count includes its share of the bonds, so a formally empty shell has one too.", "Energies are from the valence-band top, and states are counted down to −12 eV. A shell may have gaps between its marks, so its centre is a mean and needn't be a level. Weight in a distant band can pull a mark far out, and the centre too.", "The shares of the highest filled and the lowest empty state are means over any states that are degenerate with them. Those within 0.3 eV can differ, since a flatter band nearby can outweigh that state.", "The rest of the states lies in shells that aren't named, such as most elements' outer s, or in no orbital, as between the atoms.", "These states are calculated without spin–orbit coupling, which would split Br 4p."], "caution": "Some of these results are doubtful; see the notes after them.", "structure": {"cell": {"a": 4.344, "b": 6.149, "c": 11.777, "alpha": 94.51, "beta": 99.5, "gamma": 102.32}, "sites": [["C", "2i", 0.0363, 0.0188, 0.3198], ["C", "2i", 0.0346, 0.9402, 0.8837], ["C", "2i", 0.0722, 0.8726, 0.7728], ["C", "2i", 0.1195, 0.8846, 0.0958], ["C", "2i", 0.164, 0.8218, 0.9792], ["C", "2i", 0.1811, 0.8447, 0.3007], ["C", "2i", 0.2354, 0.7723, 0.1899], ["H", "2i", 0.0042, 0.0699, 0.4064], ["H", "2i", 0.1892, 0.7365, 0.7595], ["H", "2i", 0.4284, 0.5611, 0.0964], ["H", "2i", 0.4571, 0.5297, 0.244], ["O", "2i", 0.3105, 0.6761, 0.9569], ["N", "2i", 0.3898, 0.6091, 0.176], ["Br", "2i", 0.315, 0.6935, 0.4283]], "relaxed_in": "r²SCAN+rVV10", "starting_structure": "a measured one from the Crystallography Open Database"}, "values": {"filled_shells": {"C 2p": {"electrons_per_atom": 2.5, "centre_eV": -5.75, "lower_mark_eV": -9.8, "upper_mark_eV": -1.7}, "H 1s": {"electrons_per_atom": 0.6, "centre_eV": -7.34, "lower_mark_eV": -10.4, "upper_mark_eV": -4.7}, "O 2p": {"electrons_per_atom": 4.6, "centre_eV": -4.09, "lower_mark_eV": -7.6, "upper_mark_eV": -1.4}, "N 2p": {"electrons_per_atom": 4.0, "centre_eV": -6.26, "lower_mark_eV": -10.3, "upper_mark_eV": -0.9}, "Br 4p": {"electrons_per_atom": 5.0, "centre_eV": -3.71, "lower_mark_eV": -6.8, "upper_mark_eV": -2.3}}, "shares_within_0.3_eV_of_the_valence_band_top_percent": {"C 2p": 60, "N 2p": 31, "Br 4p": 6, "O 2p": 3, "the rest": 1}, "shares_within_0.3_eV_of_the_conduction_band_bottom_percent": {"C 2p": 66, "O 2p": 26, "N 2p": 4, "Br 4p": 2, "the rest": 2}, "shares_of_the_highest_filled_state_percent": {"C 2p": 60, "N 2p": 31, "Br 4p": 7, "O 2p": 1, "the rest": 1}, "shares_of_the_lowest_empty_state_percent": {"C 2p": 66, "O 2p": 25, "N 2p": 4, "Br 4p": 2, "the rest": 2}}, "ground_state": {"method": "r²SCAN+rVV10", "program": "our DFT code", "energy_above_hull_meV_per_atom": 276, "magnetic_order": "none"}, "notes_on_the_results": {"notes": ["What a shell has below the lowest energy that is counted, as in the 2s bands of N, O and F, is left out, so its count can be short. That limit may run through a band here, so the marks and centres of H 1s and N 2p may depend on it.", "The remaining notes are on the crystal's structure and ground state.", "In our tests on crystals of molecules, so narrow a gap in r²SCAN+rVV10 was typically 25 to 40% narrower than HSE06's, which may itself be too narrow."]}, "run_times": {"this_property": ["Our DFT code, r²SCAN+rVV10 single point with density of states (28 atoms, 105 k-points, 650-point k-mesh for the density of states): 34 s on 16 vCPUs (AMD EPYC)."]}}